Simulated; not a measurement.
{"formula": "MnGa2TeS3", "space_group": "P1", "property": "infrared spectrum", "method": {"name": "r²SCAN, from the harmonic vibrations at Γ and the Born charges, with those charges from Berry phases, and with the electronic permittivity in HSE06", "program": "dft", "known_error": "In our tests of r²SCAN on 200 measured infrared and Raman lines of 41 crystals, half of the frequencies were within 1.6% and nine in ten within 7%, soft ones worst, but no intensity was compared with a measurement; none of those tests was on a magnet."}, "notes": ["In our tests HSE06's electronic permittivity was 5% below the measured one in MnO, and 7 to 25% below PBEsol+U's in four oxides.", "By symmetry, the optical modes are 18A, seen in both Raman and infrared spectra.", "Only a few kinds of bond are examined in naming a mode's motion, so it may also stretch others.", "The lines are at their harmonic, transverse frequencies. Stability away from Γ wasn't calculated. Intensities are areas, averaged over directions and for a mole of the formula as it's written. A relative one has the largest as 100. Only the main shares of the kinetic energy are given.", "The values leave out spin–orbit coupling.", "The remaining notes are on the crystal's structure and ground state.", "r²SCAN can choose the wrong magnetic order, or give one to a crystal that really has none."], "caution": "The crystal's structure or ground state is in some doubt; see the notes after the results.", "structure": {"cell": {"a": 5.557, "b": 5.757, "c": 6.502, "alpha": 113.34, "beta": 113.66, "gamma": 91.7}, "sites": [["Mn", "1a", 0, 0, 0], ["Ga", "1a", 0.2016, 0.734, 0.4651], ["Ga", "1a", 0.4599, 0.5117, 0.9772], ["Te", "1a", 0.5934, 0.1371, 0.6883], ["S", "1a", 0.1025, 0.6267, 0.7305], ["S", "1a", 0.3428, 0.4016, 0.2333], ["S", "1a", 0.8368, 0.8504, 0.23]], "relaxed_in": "r²SCAN", "starting_structure": "a calculated one from the Open Quantum Materials Database"}, "values": {"infrared_active_lines": 18, "strongest_line_cm-1": 313, "its_intensity_km_per_mol": 584, "total_intensity_km_per_mol": 2129, "highest_polar_longitudinal_frequency_cm-1": 374, "lines": [{"frequency_cm-1": 78, "symmetry": "A", "relative_intensity": 0, "raman_active": true, "kinetic_energy": "Te 39%, Mn 24%, Ga 20%"}, {"frequency_cm-1": 96, "symmetry": "A", "relative_intensity": 1, "raman_active": true, "kinetic_energy": "Ga 34%, Te 25%, Mn 20%"}, {"frequency_cm-1": 103, "symmetry": "A", "relative_intensity": 0, "raman_active": true, "kinetic_energy": "Mn 48%, S 24%, Ga 18%"}, {"frequency_cm-1": 111, "symmetry": "A", "relative_intensity": 2, "raman_active": true, "kinetic_energy": "Ga 57%, Te 20%, S 17%"}, {"frequency_cm-1": 128, "symmetry": "A", "relative_intensity": 2, "raman_active": true, "kinetic_energy": "Ga 43%, S 35%, Mn 18%"}, {"frequency_cm-1": 144, "symmetry": "A", "relative_intensity": 13, "raman_active": true, "kinetic_energy": "Ga 44%, S 42%"}, {"frequency_cm-1": 173, "symmetry": "A", "relative_intensity": 10, "raman_active": true, "kinetic_energy": "Mn 43%, Te 28%, S 21%"}, {"frequency_cm-1": 185, "symmetry": "A", "relative_intensity": 12, "raman_active": true, "kinetic_energy": "S 47%, Te 23%, Ga 22%"}, {"frequency_cm-1": 205, "symmetry": "A", "relative_intensity": 11, "raman_active": true, "kinetic_energy": "Ga 52%, Te 40%"}, {"frequency_cm-1": 227, "symmetry": "A", "relative_intensity": 0, "raman_active": true, "kinetic_energy": "Ga 43%, S 37%"}, {"frequency_cm-1": 253, "symmetry": "A", "relative_intensity": 11, "raman_active": true, "kinetic_energy": "S 40%, Mn 35%, Ga 25%", "motion": "stretches Mn–S"}, {"frequency_cm-1": 257, "symmetry": "A", "relative_intensity": 25, "raman_active": true, "kinetic_energy": "S 40%, Ga 31%, Mn 29%", "motion": "stretches Mn–S"}, {"frequency_cm-1": 299, "symmetry": "A", "relative_intensity": 41, "raman_active": true, "kinetic_energy": "S 84%", "motion": "stretches Ga–S and Mn–S"}, {"frequency_cm-1": 313, "symmetry": "A", "relative_intensity": 100, "raman_active": true, "kinetic_energy": "S 68%, Ga 27%", "motion": "stretches Ga–S"}, {"frequency_cm-1": 322, "symmetry": "A", "relative_intensity": 62, "raman_active": true, "kinetic_energy": "S 83%", "motion": "stretches Ga–S"}, {"frequency_cm-1": 333, "symmetry": "A", "relative_intensity": 29, "raman_active": true, "kinetic_energy": "S 82%, Ga 18%", "motion": "stretches Ga–S"}, {"frequency_cm-1": 336, "symmetry": "A", "relative_intensity": 40, "raman_active": true, "kinetic_energy": "S 82%, Ga 17%", "motion": "stretches Ga–S"}, {"frequency_cm-1": 342, "symmetry": "A", "relative_intensity": 4, "raman_active": true, "kinetic_energy": "S 87%", "motion": "stretches Ga–S"}]}, "ground_state": {"method": "r²SCAN", "program": "dft", "energy_above_hull_meV_per_atom": 34, "magnetic_order": "antiferromagnetic"}, "notes_on_the_results": {"notes": ["The Born charges, as means over directions and each element's atoms, are 1.98 for Mn, 2.68 for Ga, −1.17 for Te and −2.05 for S. A line's dipole needn't follow from the mean Born charges, since their principal values run from −1.61 to −0.38 for Te and from −2.72 to −1.10 for S.", "The remaining notes are on the crystal's structure and ground state.", "Without a U, the gap in r²SCAN of a compound with moments on an open d shell can be several times too narrow."]}, "run_times": {"this_property": ["r²SCAN finite-difference Γ-point phonons with their ground state (14 atoms, 60 k-points, spin-polarised): 13 min on 16 vCPUs (Intel Xeon).", "r²SCAN single point with Berry-phase polarisation, 43 runs (14 atoms, 75 k-points, spin-polarised): 13 to 52 s each on 16 vCPUs, summing to 19 min.", "HSE06 single point (14 atoms, 18 k-points, spin-polarised): 21 s on 16 vCPUs (AMD EPYC).", "HSE06 DFPT permittivity and Born charges with their ground state (14 atoms, 18 k-points, further k-points of its own for the field's response, spin-polarised): 12 min on 32 vCPUs (Intel Xeon).", "Together these used 15 vCPU-hours."]}}